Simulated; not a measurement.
{"material": "amorphous Sr₀.₉Lu₀.₁O₁.₀₅ on 4H-SiC", "family": "amorphous insulators on GaN and silicon carbide", "design": {"channel": "4H-SiC", "host": "Sr", "guest": "Lu", "share": 0.1, "nitrogen": 0}, "what": "one periodic stack of amorphous Sr₀.₉Lu₀.₁O₁.₀₅ and 4H-SiC(0001), with two interfaces", "formula": "Lu4Sr40C120H24O58Si120", "method": "Quenched from the melt with the learned potential PET-MAD, and partly relaxed in r²SCAN with the channel's inner planes held. The barriers use this stack's line-up, HSE06 edges for the channel, and dielectric-dependent PBE0 edges for the vibrating glass. The channel is two mirrored halves, whose backs are capped with hydrogen and face each other across a gap.", "check_against_measurements": {"summary": "Barriers for holes were compared with 18 photoemission values from three groups, mostly of simple oxides on GaN. A change of insulator within one group's values was 0.63 eV off, against 1.03 eV for predicting no change, but among the metal oxides alone it was hardly better than predicting no change. Barriers for electrons failed the same check (1.6 eV off, no better than no change), and oxynitrides, the interface's own dipole and the other properties are unchecked.", "properties": {"barrier for holes": {"bar": "missed, with an error in a change of 0.63 eV, where 0.5 was allowed and predicting no change gives 1.03", "least_change_taken_as_resolved": "0.65 eV"}}, "failed": {"barrier for electrons": "an error in a change of 1.63 eV, against a bar of 0.50 and 1.60 for predicting no change"}}, "known_limit": "Against 12 measured cases on GaN and SiC, ten of this method's conduction edges were within about 0.8 eV, as often high as low. MgO's was about 3 eV too low, and that of an oxide of Al and Ti 1.5 eV too high. So a change in the barrier for electrons between insulators was no better than predicting none.", "caveats": ["By our own rule, a cell is partly crystallised if its cations' strongest Bragg peak is over half a perfect crystal's. Glassy ones have 0.15 to 0.4 of it, and some lie between.", "The hybrid's gaps of these glasses can miss those of real films by about 2 eV either way. Silica's is 9.9 eV against a measured 8.9 (Afanas'ev and Stesmans, 2000), and MgO's barriers on GaN are 2.3 eV for holes and 0.1 for electrons, against a measured 1.2 and 2.8 (Supardan and colleagues, 2019)."], "quench_ps": 13.8, "partly_crystallised": false, "strongest_bragg_peak_of_the_cations": 0.286, "barriers_ev": {"electrons": -1.04, "holes": 2.253}, "r2scan_gap_at_one_k_point_ev": 0.37, "largest_force_left_ev_angstrom": 0.059, "structure_from_learned_potential": {"lattice_angstrom": [[9.228, 5.328, 0.0], [-9.228, 5.328, 0.0], [0.0, 0.0, 51.652]], "sites_fractional": [["Si", 0.0076, 0.4966, 0.5313], ["Si", 0.1668, 0.8352, 0.5331], ["Si", 0.0048, 0.0044, 0.5324], ["Si", 0.1645, 0.3315, 0.5218], ["Si", 0.3326, 0.67, 0.5222], ["Si", 0.3422, 0.178, 0.5323], ["Si", 0.498, 0.5069, 0.5313], ["Si", 0.6711, 0.8361, 0.5312], ["Si", 0.4978, 0.0007, 0.533], ["Si", 0.6704, 0.3349, 0.532], ["Si", 0.833, 0.6662, 0.5333], ["Si", 0.8348, 0.1641, 0.5316], ["C", 0.166, 0.6692, 0.5179], ["C", 0.3333, 0.0034, 0.5198], ["C", 0.1711, 0.1683, 0.518], ["C", 0.3309, 0.501, 0.5168], ["C", 0.5016, 0.835, 0.5184], ["C", 0.5052, 0.3417, 0.5188], ["C", 0.6679, 0.668, 0.5189], ["C", 0.8372, 0.001, 0.5185], ["C", 0.6668, 0.165, 0.5193], ["C", 0.8399, 0.5018, 0.5198], ["C", 0.0003, 0.8344, 0.5199], ["C", 0.9981, 0.3306, 0.5168], ["Si", 0.1653, 0.6678, 0.4811], ["Si", 0.3336, 0.0013, 0.483], ["Si", 0.167, 0.1653, 0.4812], ["Si", 0.3339, 0.5, 0.4799], ["Si", 0.5012, 0.8351, 0.4813], ["Si", 0.5019, 0.3348, 0.4825], ["Si", 0.6682, 0.6667, 0.4825], ["Si", 0.834, 0.9996, 0.4823], ["Si", 0.666, 0.1662, 0.4827], ["Si", 0.8341, 0.5005, 0.4829], ["Si", 0.9994, 0.8334, 0.483], ["Si", 0.9979, 0.3322, 0.4807], ["C", 0.1667, 0.5, 0.4697], ["C", 0.3333, 0.8333, 0.4697], ["C", 0.1667, 1.0, 0.4697], ["C", 0.3333, 0.3333, 0.4697], ["C", 0.5, 0.6667, 0.4697], ["C", 0.5, 0.1667, 0.4697], ["C", 0.6667, 0.5, 0.4697], ["C", 0.8333, 0.8333, 0.4697], ["C", 0.6667, 1.0, 0.4697], ["C", 0.8333, 0.3333, 0.4697], ["C", 0.0, 0.6667, 0.4697], ["C", 0.0, 0.1667, 0.4697], ["Si", 0.1667, 0.5, 0.4331], ["Si", 0.3333, 0.8333, 0.4331], ["Si", 0.1667, 1.0, 0.4331], ["Si", 0.3333, 0.3333, 0.4331], ["Si", 0.5, 0.6667, 0.4331], ["Si", 0.5, 0.1667, 0.4331], ["Si", 0.6667, 0.5, 0.4331], ["Si", 0.8333, 0.8333, 0.4331], ["Si", 0.6667, 1.0, 0.4331], ["Si", 0.8333, 0.3333, 0.4331], ["Si", 0.0, 0.6667, 0.4331], ["Si", 0.0, 0.1667, 0.4331], ["C", 0.1667, 0.6667, 0.4209], ["C", 0.3333, 0.0, 0.4209], ["C", 0.1667, 0.1667, 0.4209], ["C", 0.3333, 0.5, 0.4209], ["C", 0.5, 0.8333, 0.4209], ["C", 0.5, 0.3333, 0.4209], ["C", 0.6667, 0.6667, 0.4209], ["C", 0.8333, 0.0, 0.4209], ["C", 0.6667, 0.1667, 0.4209], ["C", 0.8333, 0.5, 0.4209], ["C", 0.0, 0.8333, 0.4209], ["C", 0.0, 0.3333, 0.4209], ["Si", 0.1667, 0.6667, 0.3843], ["Si", 0.3333, 0.0, 0.3843], ["Si", 0.1667, 0.1667, 0.3843], ["Si", 0.3333, 0.5, 0.3843], ["Si", 0.5, 0.8333, 0.3843], ["Si", 0.5, 0.3333, 0.3843], ["Si", 0.6667, 0.6667, 0.3843], ["Si", 0.8333, 0.0, 0.3843], ["Si", 0.6667, 0.1667, 0.3843], ["Si", 0.8333, 0.5, 0.3843], ["Si", 0.0, 0.8333, 0.3843], ["Si", 0.0, 0.3333, 0.3843], ["C", 1.0, 0.5, 0.3722], ["C", 0.1667, 0.8333, 0.3722], ["C", 0.0, 0.0, 0.3722], ["C", 0.1667, 0.3333, 0.3722], ["C", 0.3333, 0.6667, 0.3722], ["C", 0.3333, 0.1667, 0.3722], ["C", 0.5, 0.5, 0.3722], ["C", 0.6667, 0.8333, 0.3722], ["C", 0.5, 1.0, 0.3722], ["C", 0.6667, 0.3333, 0.3722], ["C", 0.8333, 0.6667, 0.3722], ["C", 0.8333, 0.1667, 0.3722], ["Si", 1.0, 0.5, 0.3356], ["Si", 0.1667, 0.8333, 0.3356], ["Si", 0.0, 0.0, 0.3356], ["Si", 0.1667, 0.3333, 0.3356], ["Si", 0.3333, 0.6667, 0.3356], ["Si", 0.3333, 0.1667, 0.3356], ["Si", 0.5, 0.5, 0.3356], ["Si", 0.6667, 0.8333, 0.3356], ["Si", 0.5, 1.0, 0.3356], ["Si", 0.6667, 0.3333, 0.3356], ["Si", 0.8333, 0.6667, 0.3356], ["Si", 0.8333, 0.1667, 0.3356], ["C", 0.1667, 0.6667, 0.3234], ["C", 0.3333, 0.0, 0.3234], ["C", 0.1667, 0.1667, 0.3234], ["C", 0.3333, 0.5, 0.3234], ["C", 0.5, 0.8333, 0.3234], ["C", 0.5, 0.3333, 0.3234], ["C", 0.6667, 0.6667, 0.3234], ["C", 0.8333, 0.0, 0.3234], ["C", 0.6667, 0.1667, 0.3234], ["C", 0.8333, 0.5, 0.3234], ["C", 0.0, 0.8333, 0.3234], ["C", 0.0, 0.3333, 0.3234], ["H", 0.1667, 0.6667, 0.3026], ["H", 0.3333, 0.0, 0.3026], ["H", 0.1667, 0.1667, 0.3026], ["H", 0.3333, 0.5, 0.3026], ["H", 0.5, 0.8333, 0.3026], ["H", 0.5, 0.3333, 0.3026], ["H", 0.6667, 0.6667, 0.3026], ["H", 0.8333, 0.0, 0.3026], ["H", 0.6667, 0.1667, 0.3026], ["H", 0.8333, 0.5, 0.3026], ["H", 0.0, 0.8333, 0.3026], ["H", 0.0, 0.3333, 0.3026], ["Si", 0.001, 0.5053, 0.9975], ["Si", 0.1653, 0.8465, 0.9992], ["Si", 0.998, 0.0014, 0.9997], ["Si", 0.1756, 0.3381, 0.9992], ["Si", 0.3311, 0.6678, 0.9991], ["Si", 0.3369, 0.1684, 0.0104], ["Si", 0.5023, 0.5014, 0.9976], ["Si", 0.6668, 0.8358, 0.9975], ["Si", 0.496, 0.9962, 0.9987], ["Si", 0.6643, 0.3254, 0.9975], ["Si", 0.8329, 0.6692, 0.9985], ["Si", 0.8381, 0.1694, 0.9982], ["C", 0.1655, 0.6737, 0.0108], ["C", 0.3351, 0.0007, 0.0137], ["C", 0.1678, 0.1674, 0.0128], ["C", 0.3372, 0.5031, 0.0119], ["C", 0.4996, 0.833, 0.0115], ["C", 0.5039, 0.3365, 0.012], ["C", 0.6662, 0.6683, 0.011], ["C", 0.833, 0.0017, 0.0116], ["C", 0.6667, 0.1637, 0.0112], ["C", 0.8306, 0.498, 0.0104], ["C", 0.9973, 0.8356, 0.0124], ["C", 0.0054, 0.3382, 0.0107], ["Si", 0.1657, 0.6675, 0.0478], ["Si", 0.3336, 0.9984, 0.05], ["Si", 0.1653, 0.1667, 0.0497], ["Si", 0.3344, 0.5015, 0.0482], ["Si", 0.5007, 0.8332, 0.048], ["Si", 0.5026, 0.3358, 0.0493], ["Si", 0.6664, 0.6676, 0.0477], ["Si", 0.8322, 0.9995, 0.0481], ["Si", 0.6674, 0.1661, 0.0479], ["Si", 0.8331, 0.4994, 0.0476], ["Si", 0.9986, 0.8328, 0.0485], ["Si", 0.001, 0.335, 0.0478], ["C", 0.1667, 0.5, 0.0608], ["C", 0.3333, 0.8333, 0.0608], ["C", 0.1667, 1.0, 0.0608], ["C", 0.3333, 0.3333, 0.0608], ["C", 0.5, 0.6667, 0.0608], ["C", 0.5, 0.1667, 0.0608], ["C", 0.6667, 0.5, 0.0608], ["C", 0.8333, 0.8333, 0.0608], ["C", 0.6667, 1.0, 0.0608], ["C", 0.8333, 0.3333, 0.0608], ["C", 0.0, 0.6667, 0.0608], ["C", 0.0, 0.1667, 0.0608], ["Si", 0.1667, 0.5, 0.0975], ["Si", 0.3333, 0.8333, 0.0975], ["Si", 0.1667, 1.0, 0.0975], ["Si", 0.3333, 0.3333, 0.0975], ["Si", 0.5, 0.6667, 0.0975], ["Si", 0.5, 0.1667, 0.0975], ["Si", 0.6667, 0.5, 0.0975], ["Si", 0.8333, 0.8333, 0.0975], ["Si", 0.6667, 1.0, 0.0975], ["Si", 0.8333, 0.3333, 0.0975], ["Si", 0.0, 0.6667, 0.0975], ["Si", 0.0, 0.1667, 0.0975], ["C", 0.1667, 0.6667, 0.1097], ["C", 0.3333, 0.0, 0.1097], ["C", 0.1667, 0.1667, 0.1097], ["C", 0.3333, 0.5, 0.1097], ["C", 0.5, 0.8333, 0.1097], ["C", 0.5, 0.3333, 0.1097], ["C", 0.6667, 0.6667, 0.1097], ["C", 0.8333, 0.0, 0.1097], ["C", 0.6667, 0.1667, 0.1097], ["C", 0.8333, 0.5, 0.1097], ["C", 0.0, 0.8333, 0.1097], ["C", 0.0, 0.3333, 0.1097], ["Si", 0.1667, 0.6667, 0.1463], ["Si", 0.3333, 0.0, 0.1463], ["Si", 0.1667, 0.1667, 0.1463], ["Si", 0.3333, 0.5, 0.1463], ["Si", 0.5, 0.8333, 0.1463], ["Si", 0.5, 0.3333, 0.1463], ["Si", 0.6667, 0.6667, 0.1463], ["Si", 0.8333, 0.0, 0.1463], ["Si", 0.6667, 0.1667, 0.1463], ["Si", 0.8333, 0.5, 0.1463], ["Si", 0.0, 0.8333, 0.1463], ["Si", 0.0, 0.3333, 0.1463], ["C", 1.0, 0.5, 0.1583], ["C", 0.1667, 0.8333, 0.1583], ["C", 0.0, 0.0, 0.1583], ["C", 0.1667, 0.3333, 0.1583], ["C", 0.3333, 0.6667, 0.1583], ["C", 0.3333, 0.1667, 0.1583], ["C", 0.5, 0.5, 0.1583], ["C", 0.6667, 0.8333, 0.1583], ["C", 0.5, 1.0, 0.1583], ["C", 0.6667, 0.3333, 0.1583], ["C", 0.8333, 0.6667, 0.1583], ["C", 0.8333, 0.1667, 0.1583], ["Si", 1.0, 0.5, 0.195], ["Si", 0.1667, 0.8333, 0.195], ["Si", 0.0, 0.0, 0.195], ["Si", 0.1667, 0.3333, 0.195], ["Si", 0.3333, 0.6667, 0.195], ["Si", 0.3333, 0.1667, 0.195], ["Si", 0.5, 0.5, 0.195], ["Si", 0.6667, 0.8333, 0.195], ["Si", 0.5, 1.0, 0.195], ["Si", 0.6667, 0.3333, 0.195], ["Si", 0.8333, 0.6667, 0.195], ["Si", 0.8333, 0.1667, 0.195], ["C", 0.1667, 0.6667, 0.2072], ["C", 0.3333, 0.0, 0.2072], ["C", 0.1667, 0.1667, 0.2072], ["C", 0.3333, 0.5, 0.2072], ["C", 0.5, 0.8333, 0.2072], ["C", 0.5, 0.3333, 0.2072], ["C", 0.6667, 0.6667, 0.2072], ["C", 0.8333, 0.0, 0.2072], ["C", 0.6667, 0.1667, 0.2072], ["C", 0.8333, 0.5, 0.2072], ["C", 0.0, 0.8333, 0.2072], ["C", 0.0, 0.3333, 0.2072], ["H", 0.1667, 0.6667, 0.2279], ["H", 0.3333, 0.0, 0.2279], ["H", 0.1667, 0.1667, 0.2279], ["H", 0.3333, 0.5, 0.2279], ["H", 0.5, 0.8333, 0.2279], ["H", 0.5, 0.3333, 0.2279], ["H", 0.6667, 0.6667, 0.2279], ["H", 0.8333, 0.0, 0.2279], ["H", 0.6667, 0.1667, 0.2279], ["H", 0.8333, 0.5, 0.2279], ["H", 0.0, 0.8333, 0.2279], ["H", 0.0, 0.3333, 0.2279], ["Sr", 0.5906, 0.0568, 0.7161], ["O", 0.0593, 0.7131, 0.8346], ["O", 0.347, 0.2037, 0.5627], ["O", 0.1617, 0.8146, 0.5639], ["Sr", 0.2216, 0.3335, 0.8724], ["O", 0.3486, 0.894, 0.7306], ["Sr", 0.8591, 0.9459, 0.7687], ["Sr", 0.9277, 0.073, 0.7043], ["O", 0.6454, 0.3037, 0.9665], ["O", 0.7626, 0.4046, 0.6201], ["O", 0.1868, 0.5099, 0.7314], ["O", 0.3059, 0.8837, 0.871], ["Sr", 0.6125, 0.8053, 0.8191], ["O", 0.7429, 0.697, 0.792], ["Lu", 0.9548, 0.7186, 0.8003], ["O", 0.7911, 0.0639, 0.8044], ["Sr", 0.2175, 0.9873, 0.7555], ["O", 0.8513, 0.9114, 0.6684], ["O", 0.0125, 0.0229, 0.9687], ["O", 0.7959, 0.3629, 0.7983], ["Sr", 0.6494, 0.0895, 0.94], ["O", 0.0018, 0.5128, 0.9656], ["O", 0.5301, 0.4805, 0.7307], ["Sr", 0.1105, 0.9395, 0.8796], ["Sr", 0.247, 0.1494, 0.9526], ["O", 0.9849, 0.729, 0.9094], ["Sr", 0.694, 0.4204, 0.7056], ["O", 0.5876, 0.4913, 0.6695], ["O", 0.6642, 0.8424, 0.5618], ["Sr", 0.8401, 0.874, 0.5927], ["O", 0.2521, 0.2348, 0.6223], ["Sr", 0.5883, 0.6924, 0.704], ["O", 0.0383, 0.8802, 0.6239], ["Sr", 0.2552, 0.0244, 0.5942], ["O", 0.0467, 0.4857, 0.561], ["O", 0.4649, 0.5259, 0.5611], ["Sr", 0.3684, 0.4931, 0.6459], ["O", 0.908, 0.1273, 0.6209], ["Lu", 0.4172, 0.7797, 0.8825], ["O", 0.7008, 0.2246, 0.6787], ["Sr", 0.2498, 0.7733, 0.6427], ["O", 0.0703, 0.1398, 0.9043], ["Sr", 0.0168, 0.5581, 0.8811], ["Sr", 0.5503, 0.2497, 0.6476], ["Sr", 0.263, 0.3446, 0.7203], ["O", 0.6981, 0.2791, 0.7429], ["O", 0.8479, 0.1754, 0.967], ["Sr", 0.6079, 0.4298, 0.7726], ["O", 0.3191, 0.6583, 0.9679], ["O", 0.7084, 0.9224, 0.7289], ["Lu", 0.9132, 0.2824, 0.8176], ["O", 0.8583, 0.3345, 0.9089], ["O", 0.0647, 0.9414, 0.7934], ["Sr", 0.9341, 0.37, 0.6525], ["O", 0.0883, 0.1078, 0.7399], ["O", 0.017, 0.6162, 0.6699], ["O", 0.1977, 0.327, 0.9685], ["O", 0.8395, 0.68, 0.9673], ["Sr", 0.0418, 0.3439, 0.9397], ["Sr", 0.6827, 0.16, 0.5919], ["Sr", 0.1834, 0.7327, 0.9411], ["O", 0.4695, 0.0007, 0.6258], ["Sr", 0.1966, 0.202, 0.8027], ["O", 0.069, 0.6797, 0.7705], ["O", 0.2631, 0.6049, 0.9059], ["Sr", 0.4772, 0.6491, 0.9406], ["O", 0.5974, 0.709, 0.6176], ["Sr", 0.2099, 0.6841, 0.7019], ["O", 0.505, 0.4882, 0.9666], ["Lu", 0.0531, 0.0923, 0.6437], ["Sr", 0.8721, 0.8628, 0.9382], ["O", 0.4226, 0.6617, 0.85], ["O", 0.1752, 0.894, 0.9691], ["Sr", 0.5966, 0.4643, 0.5901], ["O", 0.8225, 0.6603, 0.5649], ["Sr", 0.6379, 0.9113, 0.6469], ["O", 0.1042, 0.3872, 0.7965], ["O", 0.4164, 0.7249, 0.6734], ["Sr", 0.4391, 0.7282, 0.5856], ["Sr", 0.5994, 0.1192, 0.7835], ["O", 0.2185, 0.1455, 0.8464], ["O", 0.4025, 0.1793, 0.7857], ["Sr", 0.292, 0.9698, 0.8275], ["Sr", 0.0915, 0.2856, 0.5874], ["O", 0.6679, 0.8395, 0.9658], ["O", 0.0147, 0.3492, 0.8545], ["O", 0.0278, 0.0283, 0.5632], ["Sr", 0.2179, 0.6157, 0.8241], ["O", 0.4656, 0.9821, 0.9682], ["O", 0.4212, 0.8477, 0.8012], ["O", 0.4902, 0.9829, 0.5638], ["Sr", 0.3126, 0.7162, 0.7619], ["Sr", 0.8421, 0.6879, 0.6521], ["Sr", 0.9901, 0.6038, 0.5923], ["O", 0.6223, 0.9197, 0.9009], ["O", 0.8594, 0.1768, 0.5621], ["O", 0.1116, 0.2547, 0.6744], ["Sr", 0.9648, 0.4234, 0.7593], ["Sr", 0.7969, 0.4899, 0.9389], ["O", 0.6728, 0.3346, 0.563], ["Sr", 0.8503, 0.1415, 0.8854], ["O", 0.2006, 0.5695, 0.6168]]}, "structure_after_r2scan": {"lattice_angstrom": [[9.228, 5.328, 0.0], [-9.228, 5.328, 0.0], [0.0, 0.0, 51.652]], "sites_fractional": [["Si", 0.009, 0.4951, 0.531], ["Si", 0.1628, 0.8299, 0.5327], ["Si", 0.0025, 0.0009, 0.5328], ["Si", 0.1636, 0.3308, 0.5221], ["Si", 0.3314, 0.6682, 0.5218], ["Si", 0.3412, 0.175, 0.5328], ["Si", 0.4963, 0.5049, 0.531], ["Si", 0.6687, 0.8344, 0.5316], ["Si", 0.494, 0.9969, 0.5328], ["Si", 0.6717, 0.3331, 0.5322], ["Si", 0.83, 0.6633, 0.5329], ["Si", 0.8344, 0.1627, 0.5319], ["C", 0.1654, 0.6674, 0.5175], ["C", 0.3303, 0.0007, 0.52], ["C", 0.17, 0.1669, 0.5189], ["C", 0.3303, 0.4995, 0.5165], ["C", 0.5006, 0.8337, 0.5185], ["C", 0.5048, 0.3393, 0.5194], ["C", 0.6659, 0.6667, 0.519], ["C", 0.8356, 0.999, 0.519], ["C", 0.6654, 0.1628, 0.5197], ["C", 0.8395, 0.5001, 0.5199], ["C", 0.9979, 0.8319, 0.5199], ["C", 0.9967, 0.3282, 0.5168], ["Si", 0.1654, 0.6676, 0.4809], ["Si", 0.333, 0.0009, 0.483], ["Si", 0.1667, 0.1652, 0.4814], ["Si", 0.3336, 0.4997, 0.4797], ["Si", 0.5009, 0.8346, 0.4812], ["Si", 0.5021, 0.3345, 0.4827], ["Si", 0.6679, 0.6666, 0.4825], ["Si", 0.8337, 0.9989, 0.4826], ["Si", 0.6658, 0.1656, 0.4829], ["Si", 0.8344, 0.5002, 0.4829], ["Si", 0.9989, 0.833, 0.483], ["Si", 0.9977, 0.3316, 0.4806], ["C", 0.1667, 0.5, 0.4697], ["C", 0.3333, 0.8333, 0.4697], ["C", 0.1667, 1.0, 0.4697], ["C", 0.3333, 0.3333, 0.4697], ["C", 0.5, 0.6667, 0.4697], ["C", 0.5, 0.1667, 0.4697], ["C", 0.6667, 0.5, 0.4697], ["C", 0.8333, 0.8333, 0.4697], ["C", 0.6667, 1.0, 0.4697], ["C", 0.8333, 0.3333, 0.4697], ["C", 0.0, 0.6667, 0.4697], ["C", 0.0, 0.1667, 0.4697], ["Si", 0.1667, 0.5, 0.4331], ["Si", 0.3333, 0.8333, 0.4331], ["Si", 0.1667, 1.0, 0.4331], ["Si", 0.3333, 0.3333, 0.4331], ["Si", 0.5, 0.6667, 0.4331], ["Si", 0.5, 0.1667, 0.4331], ["Si", 0.6667, 0.5, 0.4331], ["Si", 0.8333, 0.8333, 0.4331], ["Si", 0.6667, 1.0, 0.4331], ["Si", 0.8333, 0.3333, 0.4331], ["Si", 0.0, 0.6667, 0.4331], ["Si", 0.0, 0.1667, 0.4331], ["C", 0.1667, 0.6667, 0.4209], ["C", 0.3333, 0.0, 0.4209], ["C", 0.1667, 0.1667, 0.4209], ["C", 0.3333, 0.5, 0.4209], ["C", 0.5, 0.8333, 0.4209], ["C", 0.5, 0.3333, 0.4209], ["C", 0.6667, 0.6667, 0.4209], ["C", 0.8333, 0.0, 0.4209], ["C", 0.6667, 0.1667, 0.4209], ["C", 0.8333, 0.5, 0.4209], ["C", 0.0, 0.8333, 0.4209], ["C", 0.0, 0.3333, 0.4209], ["Si", 0.1667, 0.6667, 0.3843], ["Si", 0.3333, 0.0, 0.3843], ["Si", 0.1667, 0.1667, 0.3843], ["Si", 0.3333, 0.5, 0.3843], ["Si", 0.5, 0.8333, 0.3843], ["Si", 0.5, 0.3333, 0.3843], ["Si", 0.6667, 0.6667, 0.3843], ["Si", 0.8333, 0.0, 0.3843], ["Si", 0.6667, 0.1667, 0.3843], ["Si", 0.8333, 0.5, 0.3843], ["Si", 0.0, 0.8333, 0.3843], ["Si", 0.0, 0.3333, 0.3843], ["C", 1.0, 0.5, 0.3722], ["C", 0.1667, 0.8333, 0.3722], ["C", 0.0, 0.0, 0.3722], ["C", 0.1667, 0.3333, 0.3722], ["C", 0.3333, 0.6667, 0.3722], ["C", 0.3333, 0.1667, 0.3722], ["C", 0.5, 0.5, 0.3722], ["C", 0.6667, 0.8333, 0.3722], ["C", 0.5, 1.0, 0.3722], ["C", 0.6667, 0.3333, 0.3722], ["C", 0.8333, 0.6667, 0.3722], ["C", 0.8333, 0.1667, 0.3722], ["Si", 1.0, 0.5, 0.3356], ["Si", 0.1667, 0.8333, 0.3356], ["Si", 0.0, 0.0, 0.3356], ["Si", 0.1667, 0.3333, 0.3356], ["Si", 0.3333, 0.6667, 0.3356], ["Si", 0.3333, 0.1667, 0.3356], ["Si", 0.5, 0.5, 0.3356], ["Si", 0.6667, 0.8333, 0.3356], ["Si", 0.5, 1.0, 0.3356], ["Si", 0.6667, 0.3333, 0.3356], ["Si", 0.8333, 0.6667, 0.3356], ["Si", 0.8333, 0.1667, 0.3356], ["C", 0.1667, 0.6667, 0.3234], ["C", 0.3333, 0.0, 0.3234], ["C", 0.1667, 0.1667, 0.3234], ["C", 0.3333, 0.5, 0.3234], ["C", 0.5, 0.8333, 0.3234], ["C", 0.5, 0.3333, 0.3234], ["C", 0.6667, 0.6667, 0.3234], ["C", 0.8333, 0.0, 0.3234], ["C", 0.6667, 0.1667, 0.3234], ["C", 0.8333, 0.5, 0.3234], ["C", 0.0, 0.8333, 0.3234], ["C", 0.0, 0.3333, 0.3234], ["H", 0.1667, 0.6667, 0.3026], ["H", 0.3333, 0.0, 0.3026], ["H", 0.1667, 0.1667, 0.3026], ["H", 0.3333, 0.5, 0.3026], ["H", 0.5, 0.8333, 0.3026], ["H", 0.5, 0.3333, 0.3026], ["H", 0.6667, 0.6667, 0.3026], ["H", 0.8333, 0.0, 0.3026], ["H", 0.6667, 0.1667, 0.3026], ["H", 0.8333, 0.5, 0.3026], ["H", 0.0, 0.8333, 0.3026], ["H", 0.0, 0.3333, 0.3026], ["Si", 0.9989, 0.5018, 0.9981], ["Si", 0.163, 0.8428, 0.9996], ["Si", 0.9973, 0.9999, 0.0002], ["Si", 0.1748, 0.3363, 0.9995], ["Si", 0.3304, 0.6664, 0.9993], ["Si", 0.3361, 0.1677, 0.0112], ["Si", 0.5013, 0.5003, 0.9982], ["Si", 0.666, 0.8348, 0.9981], ["Si", 0.494, 0.9956, 0.9994], ["Si", 0.6611, 0.3229, 0.9983], ["Si", 0.8317, 0.6673, 0.9989], ["Si", 0.8359, 0.1672, 0.9989], ["C", 0.1643, 0.6712, 0.0109], ["C", 0.3326, 0.9994, 0.0138], ["C", 0.1669, 0.1663, 0.0131], ["C", 0.3361, 0.5021, 0.0119], ["C", 0.4985, 0.8321, 0.0115], ["C", 0.5025, 0.3354, 0.0124], ["C", 0.6656, 0.6673, 0.0112], ["C", 0.8322, 0.0003, 0.0118], ["C", 0.6654, 0.1622, 0.0116], ["C", 0.8292, 0.4963, 0.0105], ["C", 0.9961, 0.8336, 0.0125], ["C", 0.0042, 0.336, 0.0108], ["Si", 0.1654, 0.6671, 0.0478], ["Si", 0.3332, 0.9982, 0.0501], ["Si", 0.1652, 0.1664, 0.0499], ["Si", 0.3342, 0.5014, 0.0482], ["Si", 0.5006, 0.8331, 0.048], ["Si", 0.5023, 0.3356, 0.0496], ["Si", 0.6661, 0.6674, 0.0478], ["Si", 0.8321, 0.999, 0.0482], ["Si", 0.6672, 0.1656, 0.048], ["Si", 0.8328, 0.4989, 0.0476], ["Si", 0.9982, 0.8323, 0.0485], ["Si", 0.001, 0.3347, 0.0478], ["C", 0.1667, 0.5, 0.0608], ["C", 0.3333, 0.8333, 0.0608], ["C", 0.1667, 1.0, 0.0608], ["C", 0.3333, 0.3333, 0.0608], ["C", 0.5, 0.6667, 0.0608], ["C", 0.5, 0.1667, 0.0608], ["C", 0.6667, 0.5, 0.0608], ["C", 0.8333, 0.8333, 0.0608], ["C", 0.6667, 1.0, 0.0608], ["C", 0.8333, 0.3333, 0.0608], ["C", 0.0, 0.6667, 0.0608], ["C", 0.0, 0.1667, 0.0608], ["Si", 0.1667, 0.5, 0.0975], ["Si", 0.3333, 0.8333, 0.0975], ["Si", 0.1667, 1.0, 0.0975], ["Si", 0.3333, 0.3333, 0.0975], ["Si", 0.5, 0.6667, 0.0975], ["Si", 0.5, 0.1667, 0.0975], ["Si", 0.6667, 0.5, 0.0975], ["Si", 0.8333, 0.8333, 0.0975], ["Si", 0.6667, 1.0, 0.0975], ["Si", 0.8333, 0.3333, 0.0975], ["Si", 0.0, 0.6667, 0.0975], ["Si", 0.0, 0.1667, 0.0975], ["C", 0.1667, 0.6667, 0.1097], ["C", 0.3333, 0.0, 0.1097], ["C", 0.1667, 0.1667, 0.1097], ["C", 0.3333, 0.5, 0.1097], ["C", 0.5, 0.8333, 0.1097], ["C", 0.5, 0.3333, 0.1097], ["C", 0.6667, 0.6667, 0.1097], ["C", 0.8333, 0.0, 0.1097], ["C", 0.6667, 0.1667, 0.1097], ["C", 0.8333, 0.5, 0.1097], ["C", 0.0, 0.8333, 0.1097], ["C", 0.0, 0.3333, 0.1097], ["Si", 0.1667, 0.6667, 0.1463], ["Si", 0.3333, 0.0, 0.1463], ["Si", 0.1667, 0.1667, 0.1463], ["Si", 0.3333, 0.5, 0.1463], ["Si", 0.5, 0.8333, 0.1463], ["Si", 0.5, 0.3333, 0.1463], ["Si", 0.6667, 0.6667, 0.1463], ["Si", 0.8333, 0.0, 0.1463], ["Si", 0.6667, 0.1667, 0.1463], ["Si", 0.8333, 0.5, 0.1463], ["Si", 0.0, 0.8333, 0.1463], ["Si", 0.0, 0.3333, 0.1463], ["C", 1.0, 0.5, 0.1583], ["C", 0.1667, 0.8333, 0.1583], ["C", 0.0, 0.0, 0.1583], ["C", 0.1667, 0.3333, 0.1583], ["C", 0.3333, 0.6667, 0.1583], ["C", 0.3333, 0.1667, 0.1583], ["C", 0.5, 0.5, 0.1583], ["C", 0.6667, 0.8333, 0.1583], ["C", 0.5, 1.0, 0.1583], ["C", 0.6667, 0.3333, 0.1583], ["C", 0.8333, 0.6667, 0.1583], ["C", 0.8333, 0.1667, 0.1583], ["Si", 1.0, 0.5, 0.195], ["Si", 0.1667, 0.8333, 0.195], ["Si", 0.0, 0.0, 0.195], ["Si", 0.1667, 0.3333, 0.195], ["Si", 0.3333, 0.6667, 0.195], ["Si", 0.3333, 0.1667, 0.195], ["Si", 0.5, 0.5, 0.195], ["Si", 0.6667, 0.8333, 0.195], ["Si", 0.5, 1.0, 0.195], ["Si", 0.6667, 0.3333, 0.195], ["Si", 0.8333, 0.6667, 0.195], ["Si", 0.8333, 0.1667, 0.195], ["C", 0.1667, 0.6667, 0.2072], ["C", 0.3333, 0.0, 0.2072], ["C", 0.1667, 0.1667, 0.2072], ["C", 0.3333, 0.5, 0.2072], ["C", 0.5, 0.8333, 0.2072], ["C", 0.5, 0.3333, 0.2072], ["C", 0.6667, 0.6667, 0.2072], ["C", 0.8333, 0.0, 0.2072], ["C", 0.6667, 0.1667, 0.2072], ["C", 0.8333, 0.5, 0.2072], ["C", 0.0, 0.8333, 0.2072], ["C", 0.0, 0.3333, 0.2072], ["H", 0.1667, 0.6667, 0.2279], ["H", 0.3333, 0.0, 0.2279], ["H", 0.1667, 0.1667, 0.2279], ["H", 0.3333, 0.5, 0.2279], ["H", 0.5, 0.8333, 0.2279], ["H", 0.5, 0.3333, 0.2279], ["H", 0.6667, 0.6667, 0.2279], ["H", 0.8333, 0.0, 0.2279], ["H", 0.6667, 0.1667, 0.2279], ["H", 0.8333, 0.5, 0.2279], ["H", 0.0, 0.8333, 0.2279], ["H", 0.0, 0.3333, 0.2279], ["Sr", 0.5694, 0.0006, 0.7154], ["O", 0.035, 0.6568, 0.8368], ["O", 0.35, 0.198, 0.5637], ["O", 0.1496, 0.8001, 0.5635], ["Sr", 0.1929, 0.2846, 0.8705], ["O", 0.3277, 0.8364, 0.7309], ["Sr", 0.8308, 0.8795, 0.7711], ["Sr", 0.9129, 0.9949, 0.7062], ["O", 0.6363, 0.2964, 0.9673], ["O", 0.7303, 0.37, 0.6216], ["O", 0.1659, 0.4549, 0.7311], ["O", 0.296, 0.8633, 0.8715], ["Sr", 0.5836, 0.7441, 0.8206], ["O", 0.7164, 0.6317, 0.7938], ["Lu", 0.9283, 0.6518, 0.8023], ["O", 0.765, 0.0035, 0.8059], ["Sr", 0.1936, 0.9194, 0.7578], ["O", 0.828, 0.8655, 0.6671], ["O", 0.0158, 0.0231, 0.9692], ["O", 0.7734, 0.3074, 0.7987], ["Sr", 0.6448, 0.0778, 0.9413], ["O", 0.998, 0.5052, 0.9661], ["O", 0.5032, 0.4207, 0.7324], ["Sr", 0.0904, 0.903, 0.8804], ["Sr", 0.2586, 0.1441, 0.956], ["O", 0.9681, 0.6969, 0.9094], ["Sr", 0.6638, 0.3657, 0.7065], ["O", 0.5725, 0.4619, 0.6716], ["O", 0.6581, 0.8392, 0.5625], ["Sr", 0.8301, 0.8519, 0.5922], ["O", 0.2443, 0.2058, 0.6234], ["Sr", 0.5556, 0.6326, 0.7044], ["O", 0.0286, 0.8469, 0.624], ["Sr", 0.2455, 0.002, 0.593], ["O", 0.0512, 0.484, 0.5606], ["O", 0.4587, 0.519, 0.5609], ["Sr", 0.3656, 0.4777, 0.6436], ["O", 0.9005, 0.1089, 0.6236], ["Lu", 0.3921, 0.7439, 0.8827], ["O", 0.6611, 0.1768, 0.6782], ["Sr", 0.223, 0.7385, 0.6411], ["O", 0.0431, 0.096, 0.9022], ["Sr", 0.9935, 0.5185, 0.882], ["Sr", 0.5099, 0.2081, 0.6473], ["Sr", 0.2384, 0.2802, 0.722], ["O", 0.6755, 0.2209, 0.7431], ["O", 0.8433, 0.1714, 0.9676], ["Sr", 0.5836, 0.3653, 0.774], ["O", 0.3194, 0.6575, 0.9681], ["O", 0.685, 0.8634, 0.7302], ["Lu", 0.8885, 0.2249, 0.818], ["O", 0.8379, 0.3014, 0.9103], ["O", 0.0382, 0.8747, 0.7954], ["Sr", 0.8881, 0.3248, 0.6512], ["O", 0.066, 0.0464, 0.7446], ["O", 0.9942, 0.5714, 0.6693], ["O", 0.1977, 0.3228, 0.9688], ["O", 0.8379, 0.6755, 0.9676], ["Sr", 0.0372, 0.3352, 0.9407], ["Sr", 0.6703, 0.1402, 0.591], ["Sr", 0.1747, 0.7194, 0.9417], ["O", 0.4466, 0.9661, 0.6255], ["Sr", 0.1649, 0.1407, 0.8004], ["O", 0.0563, 0.6185, 0.7741], ["O", 0.2351, 0.5792, 0.9066], ["Sr", 0.4789, 0.6487, 0.941], ["O", 0.5793, 0.6767, 0.6179], ["Sr", 0.1879, 0.6301, 0.7008], ["O", 0.505, 0.4862, 0.967], ["Lu", 0.042, 0.0536, 0.6442], ["Sr", 0.8738, 0.8602, 0.9394], ["O", 0.3897, 0.6124, 0.8512], ["O", 0.1705, 0.8851, 0.9691], ["Sr", 0.5626, 0.4249, 0.5888], ["O", 0.8143, 0.6533, 0.5645], ["Sr", 0.6204, 0.8782, 0.6471], ["O", 0.0794, 0.326, 0.7967], ["O", 0.3994, 0.6867, 0.6736], ["Sr", 0.4267, 0.709, 0.5851], ["Sr", 0.5766, 0.0547, 0.7834], ["O", 0.1923, 0.0996, 0.8449], ["O", 0.3784, 0.113, 0.787], ["Sr", 0.2653, 0.9226, 0.8275], ["Sr", 0.084, 0.269, 0.5889], ["O", 0.6677, 0.8398, 0.9663], ["O", 0.9833, 0.2982, 0.855], ["O", 0.0228, 0.0184, 0.564], ["Sr", 0.1892, 0.5618, 0.8231], ["O", 0.4605, 0.9832, 0.9689], ["O", 0.4025, 0.7904, 0.8006], ["O", 0.4792, 0.9751, 0.5637], ["Sr", 0.2975, 0.6572, 0.7613], ["Sr", 0.8133, 0.6416, 0.6509], ["Sr", 0.9644, 0.583, 0.5895], ["O", 0.5955, 0.8743, 0.9023], ["O", 0.8586, 0.1749, 0.5627], ["O", 0.107, 0.1716, 0.6798], ["Sr", 0.9449, 0.3657, 0.7597], ["Sr", 0.7919, 0.4816, 0.9404], ["O", 0.68, 0.3328, 0.5634], ["Sr", 0.8256, 0.1039, 0.8871], ["O", 0.1993, 0.5391, 0.6164]]}, "definitions": "The barrier for holes is the channel's valence edge less the insulator's, and that for electrons is the insulator's conduction edge less the channel's. By our own rule, the glass's valence edge passes over one filled level for every 20 anions, which in oxides usually puts it 0.2 to 0.7 eV under the highest, and with nitrogen can put it further. Its conduction edge passes over up to as many empty levels that are spread over fewer than ten atoms.", "run_times": ["r²SCAN and HSE06 on the channel's crystal (8 atoms): 8 s on 16 vCPUs (Intel Xeon).", "melt, quench and vibrations of the glass with PET-MAD, 6 runs (90 atoms): 527 to 1,215 s each on 4 vCPUs (Intel Xeon).", "r²SCAN relaxation of the glass in the DFT code, 6 runs (90 atoms): 305 to 1,094 s each on 16 vCPUs (Intel Xeon).", "levels of the glass in the DFT code, once with HSE06 and twice with dielectric-dependent PBE0, 6 runs (90 atoms): 444 to 927 s each on 16 vCPUs (Intel Xeon).", "melt and quench of the insulator on the channel with PET-MAD, 10 runs (270 atoms): 503 to 1,944 s each on 16 vCPUs (AMD EPYC, Intel Xeon).", "r²SCAN relaxation of the stack in the DFT code, 10 runs (366 atoms): 303 to 903 s each on 16 vCPUs (Intel Xeon)."]}